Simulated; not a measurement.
{"formula": "MnGeO3", "space_group": "R-3", "property": "infrared spectrum", "method": {"name": "PBEsol+U (U = 3.9 eV on Mn), from the harmonic vibrations at Γ and the Born charges", "program": "dft", "known_error": "In our tests of r²SCAN on 200 measured infrared and Raman lines of 41 crystals, half of the frequencies were within 1.6% and nine in ten within 7%, soft ones worst, but no intensity was compared with a measurement; none of those tests was in PBEsol+U."}, "notes": ["By symmetry, the optical modes are 5Ag + 5Eg, seen in Raman spectra alone; and 4Au + 4Eu, seen in infrared spectra alone.", "The lines are at their harmonic, transverse frequencies. Stability away from Γ wasn't calculated. Only some are described one by one, mostly the strongest. Intensities are areas, averaged over directions and for a mole of the formula as it's written. A relative one has the largest as 100, and is null where symmetry forbids the line. Brackets give the direction of the field that is absorbed. Only the main shares of the kinetic energy are given. A line with no motion named may still stretch bonds.", "The remaining notes are on the crystal's structure and ground state.", "The measured crystal that matches it was made under high pressure, and may be only metastable at normal pressure.", "In our tests on oxides of divalent Mn or Ni, the gap in r²SCAN with a U was mostly too narrow, by up to 1.8 eV.", "r²SCAN+U can choose the wrong magnetic order, or give one to a crystal that really has none."], "values": {"infrared_active_lines": 8, "strongest_line_cm-1": 453, "its_intensity_km_per_mol": 1472, "total_intensity_km_per_mol": 3522, "highest_polar_longitudinal_frequency_cm-1": 677, "lines": [{"frequency_cm-1": 154, "symmetry": "Ag", "relative_intensity": null, "raman_active": true, "kinetic_energy": "Mn 79%, Ge 19%"}, {"frequency_cm-1": 198, "symmetry": "Au (∥ c)", "relative_intensity": 23, "raman_active": false, "kinetic_energy": "Mn 59%, O 35%"}, {"frequency_cm-1": 201, "symmetry": "Eu (⊥ c)", "relative_intensity": 6, "raman_active": false, "kinetic_energy": "Mn 65%, Ge 28%"}, {"frequency_cm-1": 322, "symmetry": "Eu (⊥ c)", "relative_intensity": 54, "raman_active": false, "kinetic_energy": "O 84%, Ge 15%"}, {"frequency_cm-1": 453, "symmetry": "Eu (⊥ c)", "relative_intensity": 100, "raman_active": false, "kinetic_energy": "O 85%", "motion": "stretches Ge–O"}, {"frequency_cm-1": 497, "symmetry": "Au (∥ c)", "relative_intensity": 47, "raman_active": false, "kinetic_energy": "O 67%, Ge 32%", "motion": "stretches Ge–O"}, {"frequency_cm-1": 532, "symmetry": "Eu (⊥ c)", "relative_intensity": 6, "raman_active": false, "kinetic_energy": "O 97%", "motion": "stretches Ge–O"}, {"frequency_cm-1": 670, "symmetry": "Ag", "relative_intensity": null, "raman_active": true, "kinetic_energy": "O 100%", "motion": "stretches Ge–O"}], "all_absorbing_lines_cm-1": [198, 201, 322, 396, 453, 497, 532, 619], "their_relative_intensities": [23, 6, 54, 1, 100, 47, 6, 2]}, "structure": {"cell": {"a": 5.021, "c": 14.395}, "sites": [["Mn", "6c", 0, 0, 0.1363], ["Ge", "6c", 0, 0, 0.3427], ["O", "18f", 0.0128, 0.3824, 0.9261]], "relaxed_in": "r²SCAN+U (U = 1.7 eV on Mn)", "starting_structure": "a measured one from the Crystallography Open Database"}, "ground_state": {"method": "r²SCAN+U", "program": "dft", "energy_above_hull_meV_per_atom": 0, "magnetic_order": "antiferromagnetic"}, "notes_on_the_results": {"notes": ["Perturbation theory here doesn't take r²SCAN+U with spin, so the crystal was relaxed again in PBEsol+U, with a U of 3.9 eV on Mn. These results are for that crystal, and the structure that is given is the one from which it began. The new cell is 0.7% larger, and its gap on the k-mesh is 2.18 eV.", "The Born charges, as means over directions and each element's atoms, are 2.48 for Mn, 3.89 for Ge and −2.12 for O."]}, "run_times": {"this_property": ["PBEsol+U single point, 2 runs (10 atoms, spin-polarised): 12 s (98 k-points) and 17 s (432 k-points) on 4 vCPUs.", "PBEsol+U relaxation (10 atoms, 98 k-points, spin-polarised, 7 steps): 42 s on 4 vCPUs (Intel Xeon).", "PBEsol+U single point with band energies (10 atoms, 432 k-points, bands at 91 k-points, spin-polarised): 23 s on 16 vCPUs (Intel Xeon).", "PBEsol+U single point with band energies, 2 runs (10 atoms, 432 k-points, spin-polarised): 33 s (bands at 7 k-points) and 38 s (bands at 10 k-points) on 4 vCPUs (Intel Xeon).", "PBEsol+U DFPT Γ-point phonons, permittivity and Born charges with their ground state (10 atoms, 162 k-points, 648-point k-mesh for the field's response in a reduced basis, spin-polarised): 3.1 min on 16 vCPUs (AMD EPYC).", "Together these used 65 vCPU-minutes."]}}